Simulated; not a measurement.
{"formula": "K3GdSi2O7", "space_group": "P6_3/mcm", "property": "phonon spectrum", "method": {"name": "harmonic phonons by finite displacements in r²SCAN", "program": "The DFT code for the forces and phonopy 4.13 for the interpolation, with our own scripts for the force constants and sums", "known_error": "In our tests of r²SCAN on magnetic insulators, mostly with a U, the highest optical frequency at Γ, without any longitudinal shift, was typically 1% from the measured one and at worst 35% (17 crystals), and the entropy, which lacks the spins' part, up to 22% too low (4)."}, "notes": ["The force constants are from frozen waves at 4 distinct wavevectors, on a superlattice that is at least 19 Å across.", "The LO–TO splitting is from Born charges and ε∞ found by perturbation theory with PBEsol, on the crystal as relaxed in PBEsol, so the longitudinal modes and the highest frequency are less sure than the rest.", "The sums over the modes are given whether or not the crystal survives to each temperature, and leave out anharmonicity, thermal expansion and the spins' part.", "An instability between the calculated wavevectors could be missed, as could a weak one to a uniform strain.", "The Debye temperature is that of a Debye spectrum with the same mean frequency, and can lie far from the usual one, which rests on the sound waves.", "The dispersion's lines are in the reciprocal axes of the conventional cell, and run from Γ up to the wave that doubles the primitive cell. A point with * is interpolated, which is least sure for the lowest branches, and can make a real mode imaginary. At ζ = 0 the longitudinal modes have their shift for that direction. Only the lowest and the highest modes are listed, and … stands for the rest.", "The remaining notes are on the crystal's structure and ground state.", "The gap in r²SCAN is typically 20 to 30% too narrow, by our tests.", "r²SCAN can choose the wrong magnetic order, or give one to a crystal that really has none."], "caution": "The crystal's structure or ground state is in some doubt; see the notes after the results.", "structure": {"cell": {"a": 9.94, "c": 14.452}, "sites": [["K", "2b", 0, 0, 0], ["K", "4c", "1/3", "2/3", 0.25], ["K", "12k", 0.3314, 0, 0.0896], ["Gd", "2a", 0, 0, 0.25], ["Gd", "4d", "1/3", "2/3", 0], ["Si", "12k", 0.3411, 0, 0.6433], ["O", "6g", 0.595, 0, 0.25], ["O", "12k", 0.178, 0, 0.6463], ["O", "24l", 0.1543, 0.4761, 0.593]], "relaxed_in": "r²SCAN", "starting_structure": "a measured one from the Crystallography Open Database"}, "values": {"has_imaginary_modes": false, "highest_frequency_cm-1": 1055, "optical_frequencies_at_gamma_cm-1": [40, 41, 41, 42, 60, 60, 67, 67, 67, 72, 72, 80, 80, 87, 87, 88, 90, 91, 91, 94, 94, 94, 94, 96, 96, 97, 101, 101, 101, 102, 102, 102, 102, 106, 106, 107, 107, 107, 109, 109, 112, 112, 112, 113, 115, 115, 115, 115, 119, 119, 123, 126, 129, 129, 134, 134, 134, 136, 136, 136, 137, 137, 137, 137, 139, 140, 145, 147, 147, 149, 151, 151, 154, 154, 154, 159, 159, 162, 162, 162, 164, 164, 165, 169, 169, 170, 170, 174, 174, 177, 179, 182, 182, 182, 183, 183, 185, 185, 186, 186, 189, 189, 195, 196, 197, 197, 199, 200, 200, 215, 215, 216, 218, 218, 219, 219, 234, 234, 245, 245, 257, 258, 274, 279, 279, 288, 289, 289, 298, 299, 299, 301, 301, 311, 312, 312, 313, 313, 315, 347, 351, 356, 356, 357, 363, 363, 363, 420, 420, 421, 421, 433, 438, 438, 438, 440, 457, 459, 459, 485, 485, 485, 486, 488, 488, 493, 493, 495, 508, 508, 517, 517, 520, 520, 520, 524, 528, 528, 530, 532, 535, 535, 536, 674, 674, 679, 680, 680, 685, 864, 864, 868, 868, 868, 898, 927, 927, 928, 928, 930, 930, 931, 931, 931, 931, 932, 932, 936, 937, 937, 940, 940, 942, 942, 945, 945, 949, 949, 952, 963, 968, 968, 968, 968, 971, 984, 1015, 1037, 1044, 1053, 1055], "frequencies_at_zone_boundary_cm-1": {"A": [36, 36, 36, 36, 50, 50, 50, 50, 51, 51, 74, 74, 79, 79, 79, 79, 87, 87, 87, 87, 92, 92, 94, 94, 96, 96, 98, 98, 98, 98, 101, 101, 101, 101, 104, 104, 104, 104, 104, 104, 106, 106, 112, 112, 113, 113, 113, 113, 120, 120, 120, 120, 124, 124, 125, 125, 125, 125, 129, 129, 129, 129, 133, 133, 137, 137, 137, 137, 145, 145, 147, 147, 147, 147, 151, 151, 156, 156, 160, 160, 160, 160, 161, 161, 165, 165, 166, 166, 166, 166, 178, 178, 178, 178, 182, 182, 184, 184, 184, 184, 191, 191, 193, 193, 195, 195, 196, 196, 196, 196, 208, 208, 208, 208, 218, 218, 218, 218, 239, 239, 239, 239, 260, 260, 268, 268, 282, 282, 282, 282, 299, 299, 299, 299, 300, 300, 308, 308, 316, 316, 316, 316, 353, 353, 357, 357, 359, 359, 359, 359, 418, 418, 418, 418, 436, 436, 450, 450, 450, 450, 454, 454, 487, 487, 487, 487, 490, 490, 499, 499, 499, 499, 519, 519, 519, 519, 522, 522, 528, 528, 532, 532, 532, 532, 534, 534, 677, 677, 677, 677, 682, 682, 866, 866, 866, 866, 895, 895, 927, 927, 927, 927, 931, 931, 931, 931, 931, 931, 931, 931, 939, 939, 939, 939, 939, 939, 947, 947, 947, 947, 956, 956, 968, 968, 968, 968, 975, 975, 1018, 1018, 1045, 1045, 1050, 1050], "M": [47, 48, 58, 58, 62, 66, 67, 68, 71, 73, 74, 76, 76, 77, 80, 80, 82, 82, 85, 86, 87, 88, 90, 92, 93, 94, 97, 98, 98, 101, 102, 102, 103, 103, 105, 106, 106, 106, 107, 108, 109, 109, 110, 110, 111, 111, 112, 114, 115, 117, 118, 119, 119, 120, 121, 124, 124, 129, 129, 131, 131, 131, 134, 134, 135, 135, 136, 137, 139, 139, 143, 145, 147, 147, 148, 148, 148, 150, 152, 156, 156, 157, 157, 160, 163, 165, 166, 168, 169, 170, 171, 174, 176, 178, 179, 183, 183, 184, 186, 188, 188, 188, 190, 191, 193, 194, 196, 196, 197, 209, 211, 211, 211, 216, 217, 224, 224, 225, 230, 233, 238, 241, 247, 260, 272, 278, 279, 283, 289, 290, 296, 298, 305, 305, 306, 308, 310, 312, 312, 320, 322, 322, 324, 330, 347, 357, 363, 364, 366, 371, 411, 417, 418, 421, 437, 438, 439, 439, 445, 457, 460, 461, 483, 485, 486, 487, 487, 491, 492, 493, 496, 501, 506, 516, 518, 521, 521, 522, 523, 524, 528, 530, 532, 535, 536, 539, 675, 675, 676, 679, 680, 687, 864, 867, 870, 870, 871, 876, 929, 929, 929, 930, 930, 930, 930, 931, 932, 932, 936, 936, 937, 937, 937, 941, 941, 943, 945, 945, 948, 950, 952, 954, 967, 967, 969, 971, 972, 980, 1017, 1039, 1042, 1044, 1051, 1055], "L": [48, 48, 59, 59, 62, 62, 70, 70, 71, 71, 74, 74, 75, 75, 79, 79, 80, 80, 86, 86, 86, 86, 88, 88, 92, 92, 96, 96, 98, 98, 98, 98, 105, 105, 106, 106, 107, 107, 107, 107, 111, 111, 112, 112, 115, 115, 117, 117, 117, 117, 119, 119, 122, 122, 124, 124, 125, 125, 130, 130, 131, 131, 133, 133, 137, 137, 139, 139, 139, 139, 142, 142, 145, 145, 148, 148, 150, 150, 150, 150, 156, 156, 157, 157, 165, 165, 168, 168, 171, 171, 172, 172, 179, 179, 179, 179, 182, 182, 185, 185, 187, 187, 193, 193, 194, 194, 201, 201, 203, 203, 208, 208, 212, 212, 218, 218, 225, 225, 231, 231, 242, 242, 253, 253, 278, 278, 282, 282, 287, 287, 299, 299, 300, 300, 305, 305, 307, 307, 317, 317, 325, 325, 331, 331, 353, 353, 361, 361, 367, 367, 414, 414, 417, 417, 436, 436, 449, 449, 452, 452, 455, 455, 485, 485, 490, 490, 491, 491, 493, 493, 498, 498, 511, 511, 519, 519, 522, 522, 522, 522, 527, 527, 533, 533, 538, 538, 678, 678, 678, 678, 680, 680, 867, 867, 870, 870, 872, 872, 929, 929, 930, 930, 930, 930, 931, 931, 931, 931, 937, 937, 937, 937, 938, 938, 942, 942, 946, 946, 948, 948, 952, 952, 968, 968, 970, 970, 975, 975, 1030, 1030, 1044, 1044, 1048, 1048]}, "dispersion_cm-1": {"(ζ, 0, 0)": {"ζ = 0": [0, 0, 0, 40, 41, 41, 42, 60, 60, 67, 67, 67, 72, 72, 80, 80, 87, 87, 88, 90, 91, 91, 94, "…", 1032, 1037, 1044, 1053, 1055], "ζ = 1/4*": [33, 35, 44, 49, 55, 61, 61, 65, 66, 72, 73, 73, 76, 79, 80, "…", 1037, 1037, 1043, 1053, 1055], "ζ = 1/2": [47, 48, 58, 58, 63, 66, 67, 68, 71, 73, 73, 76, 76, 77, 80, 80, "…", 1039, 1042, 1044, 1051, 1055]}, "(ζ, ζ, 0)": {"ζ = 0": [0, 0, 0, 40, 41, 41, 42, 60, 60, 67, 67, 67, 72, 72, 80, 80, 87, 87, 88, 90, 91, 91, 94, "…", 1032, 1037, 1044, 1053, 1055], "ζ = 1/3*": [27, 41, 45, 54, 54, 67, 67, 68, 70, 70, 76, 76, 80, 80, 81, 81, 85, 85, 87, 87, 88, 88, "…", 980, 1017, 1041, 1041, 1045, 1053, 1053], "ζ = 1/2": [47, 48, 58, 58, 63, 66, 67, 68, 71, 73, 73, 76, 76, 77, 80, 80, "…", 1039, 1042, 1044, 1051, 1055]}, "(0, 0, ζ)": {"ζ = 0": [0, 0, 0, 40, 41, 41, 42, 60, 60, 67, 67, 67, 72, 72, 80, 80, 87, 87, 90, 91, 91, 91, 94, 94, 94, 94, "…", 1016, 1037, 1044, 1053, 1055], "ζ = 1/4*": [20, 20, 39, 41, 41, 45, 51, 56, 56, 57, 57, 70, 77, 77, 79, 79, 87, 87, 88, 88, 89, 92, 94, "…", 1017, 1040, 1046, 1051, 1054], "ζ = 1/2": [36, 36, 36, 36, 50, 50, 50, 50, 51, 51, 74, 74, 79, 79, 79, 79, 87, 87, 87, 87, 92, 92, 94, 94, 96, 96, 98, 98, 98, 98, 101, 101, 101, 101, 104, 104, 105, 105, 105, 105, 106, 106, 112, 112, "…", 968, 968, 968, 968, 975, 975, 1018, 1018, 1045, 1045, 1050, 1050]}}, "density_of_states": {"bin_width_cm-1": 100, "percent_of_modes": [13, 33, 10, 8, 9, 6, 3, 0, 3, 13, 3]}, "mean_frequency_cm-1": 371, "mean_frequency_by_element_cm-1": {"K": 123, "Gd": 146, "Si": 593, "O": 445}, "debye_temperature_of_the_mean_frequency_K": 711, "widest_gap_cm-1": 177, "branch_groups": [{"branches": 150, "range_cm-1": [0, 371], "kinetic_energy_percent": {"O": 46, "K": 36, "Gd": 12}}, {"branches": 4, "range_cm-1": [411, 422], "kinetic_energy_percent": {"O": 91}}, {"branches": 8, "range_cm-1": [433, 461], "kinetic_energy_percent": {"O": 71, "Si": 28}}, {"branches": 24, "range_cm-1": [483, 540], "kinetic_energy_percent": {"O": 66, "Si": 33}}, {"branches": 6, "range_cm-1": [674, 687], "kinetic_energy_percent": {"Si": 54, "O": 46}}, {"branches": 6, "range_cm-1": [864, 898], "kinetic_energy_percent": {"O": 85, "Si": 15}}, {"branches": 30, "range_cm-1": [927, 984], "kinetic_energy_percent": {"O": 68, "Si": 32}}, {"branches": 6, "range_cm-1": [1015, 1055], "kinetic_energy_percent": {"O": 62, "Si": 38}}], "zero_point_energy_meV_per_atom": 68.9, "vibrational_free_energy_meV_per_atom": {"50 K": 69, "100 K": 66, "200 K": 53, "298 K": 33, "600 K": -65, "1000 K": -249}, "vibrational_entropy_J_per_K_mol_atoms": {"50 K": 2.2, "100 K": 7.5, "200 K": 16.5, "298 K": 23.4, "600 K": 38.0, "1000 K": 50.0}, "isochoric_heat_capacity_J_per_K_mol_atoms": {"50 K": 4.8, "100 K": 10.3, "200 K": 15.8, "298 K": 18.7, "600 K": 22.6, "1000 K": 24.0}, "isochoric_specific_heat_at_298_K_J_per_g_K": 0.55, "mean_on_site_force_constant_N_per_m": {"K": 39, "Gd": 257, "Si": 741, "O": 276}, "rms_displacement_along_one_axis_at_298_K_Å": {"K": 0.13, "Gd": 0.069, "Si": 0.073, "O": 0.123}, "rms_displacement_along_one_axis_at_0_K_Å": {"K": 0.062, "Gd": 0.031, "Si": 0.042, "O": 0.066}, "rms_displacement_by_axis_at_298_K_Å": {"K": {"c": 0.14, "perpendicular to c": 0.125}, "Gd": {"c": 0.071, "perpendicular to c": 0.068}, "Si": {"c": 0.07, "perpendicular to c": 0.074}, "O": {"c": 0.122, "perpendicular to c": 0.123}}}, "ground_state": {"method": "r²SCAN", "program": "dft", "energy_above_hull_meV_per_atom": 0, "magnetic_order": "ferromagnetic", "kind_of_order_is_decided_in_this_method": false}, "notes_on_the_results": {"notes": ["The optical frequencies at Γ are without the shift of the longitudinal modes, which takes none above the highest.", "The zone's boundary is listed only where a wave doubles the cell. The softest mode there has 31% of its kinetic energy on O, 30% on Gd, 29% on K and 11% on Si, and moves the atoms mostly perpendicular to c.", "The forces are those of its calculated ferromagnetic order at 0 K.", "The remaining notes are on the crystal's structure and ground state.", "The magnetic order is undecided, since the lowest states are too close to rank with confidence."]}, "run_times": {"this_property": ["r²SCAN single point, 107 runs (spin-polarised): from 71 s (78 atoms, 24 k-points) to 8.7 min (156 atoms, 12 k-points) on 16 vCPUs, summing to 7.7 h.", "PBEsol single point, 2 runs (78 atoms, spin-polarised): 32 s (18 k-points) and 35 s (48 k-points) on 16 vCPUs (AMD EPYC).", "PBEsol relaxation (78 atoms, 18 k-points, spin-polarised, 5 steps): 40 s on 16 vCPUs (AMD EPYC).", "PBEsol single point with band energies, 2 runs (78 atoms, 48 k-points, spin-polarised): 41 s (bands at 3 k-points) and 74 s (bands at 34 k-points) on 16 vCPUs (AMD EPYC).", "PBEsol DFPT permittivity and Born charges with their ground state (78 atoms, 18 k-points, further k-points of its own for the field's response, spin-polarised): 3.0 min on 16 vCPUs (AMD EPYC).", "phonopy, phonon spectrum and thermal properties from given force constants (78 atoms): 22 s on 4 vCPUs (AMD EPYC).", "phonopy, phonon density of states from given force constants (78 atoms): 8 s on 4 vCPUs (AMD EPYC).", "phonopy, phonon dispersion from given force constants (78 atoms): 5 s on 4 vCPUs (AMD EPYC).", "Together these used 126 vCPU-hours."]}}